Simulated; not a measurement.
{"property": "formation energy and charge levels of a defect in a 2D semiconductor or insulator", "host": "monolayer SnS₂ (1T)", "formula": "SnS2", "defect": "an adatom of F", "symbol": "F_ad", "series": ["Adatoms on monolayer SnS₂, with what is put in changing", "Monolayers with F as an adatom, with the host changing"], "method": "Plane-wave PAW DFT in our DFT code, on a free-standing monolayer that repeats only in its plane, with no symmetry and no vibrations. r²SCAN+rVV10 made 97 rough relaxations in a cell of 36 sites at one k-point, from different sites, remade bonds, random moves and net spins, and from the lowest neutral shapes among 120 relaxations in the learned potential PET-MAD and in another. r²SCAN+rVV10 relaxed the lowest few at each charge in the main cell of 108 sites at Γ, and HSE06, which has no dispersion here, relaxed the lowest few of those, and each charge's shape at the next. r²SCAN+rVV10 also tried HSE06's lowest. rev-vdW-DF2 relaxed only r²SCAN+rVV10's lowest, or failing that HSE06's. Each of these three functionals has its own lattice, which is held. Forces were brought under 0.025 eV/Å. The charges from −2 to +2 were tried. The screened hybrid is a single point on HSE06's structure. It is r²SCAN with a share of exact exchange that follows the sheet's calculated screening, from 13% at short range to 100% at long range. Spin–orbit coupling is only in the values that name it, which are single points with any moment along the normal. Each listed charge's lowest state in the main cell was tested by our DFT code's search for lower electronic states. A charged cell is corrected to a lone defect by our own form of the dielectric-slab correction (after Komsa and others, Phys. Rev. X 4, 031044), with r²SCAN+rVV10's static polarisabilities and the far atoms' potentials.", "lab_check_and_known_error": "This kind missed its lab check for levels, sites and ionisation energies, and passed it for the type of doping. The levels were measured by tunnelling in Mo and W dichalcogenides on substrates, while these sheets are free, and are themselves uncertain by 0.1 to 0.35 eV. With spin–orbit shifts added, HSE06's one-electron levels missed 21 measured depths by 0.30 eV on average (14% of the gap, against a mark of 10%), mostly by being shallower, and ordered 87% of clearly different pairs rightly. Its charge transition levels missed 12 by 0.29 eV (15%), the screened hybrid's by 0.27 (14%), and both ordered only 55% rightly. HSE06 had the measured type of doping in 24 of 26 cases, and the site, shape or spin in 10 of 14, some of them measured on thicker crystals, and two hosts' ionisation energies missed by 3% on average. Before doubtful measurements were set aside those were 25 of 29, 10 of 15 and, for three hosts, 6%. No formation energy was checked against a measurement. In r²SCAN+rVV10, and mostly in Mo and W dichalcogenides, a cell about twice as large moved formation energies and levels by 0.02 eV on average (under 1% of the mean energy or gap), though a shallow carrier's can move by 0.2. In that functional VASP repeated 49 formation energies to 0.02 eV on average (0.7% of their mean size), and 99 levels to under 0.01 eV (0.3% of the gap). In 59 cases from across this kind, a search with three times the starts found an HSE06 state that was over 0.1 eV lower (4% of a typical gap) at 10 of 195 charges, by up to 0.85 eV, though at none in a Mo or W dichalcogenide.", "definitions": "A defect counts as named while its guests stay near their sites and no other atom leaves its own by most of a bond. Other defects of the same atoms, such as swaps, weren't searched in full. Charge transition levels are thermodynamic, between the lowest shapes and spins found at each charge, and include the weakly screened energy of charging a sheet in vacuum. Of the band gaps, only the screened hybrid's and G₀W₀'s have that energy too, so a level just beyond another method's edge (a negative depth) can be inside a free sheet's gap. The screened hybrid's depths can be a few tenths of an eV too large, as its gap is mostly wider than G₀W₀'s and lacks spin–orbit coupling. A substrate or a dielectric would narrow the gap, and make donors and acceptors shallower. A carrier spreads over the cell if its mean weight on the outer half of the atoms is over 60% of that on all. A charge that is only such a carrier isn't counted, and a method that doesn't hold a charge has no value for its levels. A defect that is positive at mid-gap acts as a donor, and one that is negative as an acceptor, while a neutral one may still be a deep trap. There two charges are given where a level lies within 0.1 eV, and a neutral defect's spread carrier counts as given up. The screening length is 2π times the in-plane polarisability. One-electron levels are Kohn–Sham eigenvalues above that method's valence band, aligned by the far atoms with no charge correction. They're among the ten bands on either side of the last filled one, less those that spread over the cell. Without spin or spin–orbit coupling each holds two electrons. HSE06's solid reservoirs have r²SCAN+rVV10's cells, which are scaled to its own minimum unless they hold layers, chains or molecules. In a limit that is rich in one of the host's elements, the monolayer sets the other's, and no further compound is considered. A method in which the monolayer is unstable against its elements has no such limits. Heights count from the bent sheet, and nearest atoms are in Å from the defect's middle, with z along the normal. Moments are Hirshfeld's. A small v is a vacancy.", "notes": ["In HSE06 and r²SCAN+rVV10 neutral F_ad is metastable, since the same atoms are lower as another defect, which is described at the end. No barrier between them was calculated, and no other neutral value is of that form.", "At the charge +2, r²SCAN+rVV10 didn't hold a further hole at the defect, though a run held it with the same atoms as another defect.", "At the charge -2, r²SCAN+rVV10 didn't hold a further electron at the defect."], "host_values": {"lattice_constants_Å": {"HSE06": [3.66], "r²SCAN+rVV10": [3.655], "rev-vdW-DF2": [3.683]}, "bonds_in_HSE06_Å": {"Sn–S": [2.56]}, "band_gap_eV": {"HSE06": 2.52, "screened hybrid": 3.58, "r²SCAN+rVV10": 1.95, "rev-vdW-DF2": 1.48, "r²SCAN+rVV10 with spin–orbit coupling": 1.96, "G₀W₀ from r²SCAN, on HSE06's structure": 3.38}, "valence_band_from_the_vacuum_eV": {"HSE06": -7.44, "screened hybrid": -8.03, "r²SCAN+rVV10": -7.11, "rev-vdW-DF2": -6.95, "r²SCAN+rVV10 with spin–orbit coupling": -7.11}, "static_screening_length_in_r²SCAN+rVV10_Å": 46.2, "carriers_trapped_by_the_perfect_sheet": {"about": "In the same cells and methods, the sheet with no defect was searched for a pair of holes or of electrons that traps itself, from joined atoms and broken bonds, and in HSE06 for a single carrier, from a few distortions. A positive depth means that they are lower trapped than in the band, and a negative one that the state is metastable. No barrier to trapping was calculated, and none of this was checked against a measurement.", "states": [{"carriers": "two holes", "structure_in_HSE06": "Of the host's atoms, these have drawn together: S–S from 3.66 to 2.11 Å. Of the host's atoms, these have drawn apart: S–Sn from 2.56 to 3.73 Å and S–Sn from 2.56 to 3.74 Å. The sheet bends by 0.2 Å across the cell.", "transition": "(+2/0)", "above_the_valence_band_eV": {"HSE06": 0.08, "screened hybrid": 0.51, "r²SCAN+rVV10": -0.37}}]}, "formation_energy_eV_per_formula_unit": {"HSE06": -1.36, "r²SCAN+rVV10": -1.38, "rev-vdW-DF2": -1.11}}, "formation_energy_when_neutral_eV": {"caution": "Some of these results are doubtful; see the notes after them.", "from F₂ gas": {"HSE06": -0.51, "r²SCAN+rVV10": -0.76, "rev-vdW-DF2": -0.78}, "notes_on_the_results": {"caution": ["At the charge 0 the same atoms were 0.7 eV lower as another defect, in HSE06, which isn't counted."]}}, "energy_released_as_the_free_neutral_atom_joins_the_sheet_eV": {"HSE06": 1.29, "r²SCAN+rVV10": 1.62, "rev-vdW-DF2": 1.96}, "charge_with_the_Fermi_level_at_mid_gap": {"HSE06": "+1", "screened hybrid": "+1", "r²SCAN+rVV10": "+1 or 0", "rev-vdW-DF2": "+1"}, "charges_stable_within_the_gap": {"HSE06": [1, -1], "screened hybrid": [1, -1]}, "charge_transition_levels": [{"transition": "(+1/0)", "caution": "Some of these results are doubtful; see the notes after them.", "from_the_vacuum_eV": {"HSE06": -5.87, "screened hybrid": -6.12, "r²SCAN+rVV10": -6.11, "rev-vdW-DF2": -6.08, "r²SCAN+rVV10 with spin–orbit coupling": -6.11}, "above_the_valence_band_eV": {"HSE06": 1.58, "screened hybrid": 1.91, "r²SCAN+rVV10": 1.0, "rev-vdW-DF2": 0.86, "r²SCAN+rVV10 with spin–orbit coupling": 1.0}, "below_the_conduction_band_eV": {"HSE06": 0.95, "screened hybrid": 1.67, "r²SCAN+rVV10": 0.95, "rev-vdW-DF2": 0.62, "r²SCAN+rVV10 with spin–orbit coupling": 0.95}, "notes_on_the_results": {"caution": ["At the charge +1 the same atoms were 1.1 eV lower as another defect, in r²SCAN+rVV10's rough search, which isn't counted. At the charge 0 the same atoms were 0.7 eV lower as another defect, in HSE06, which isn't counted. In HSE06 the charge 0 is never the lowest (negative U)."]}}, {"transition": "(0/-1)", "caution": "Some of these results are doubtful; see the notes after them.", "from_the_vacuum_eV": {"HSE06": -6.18, "screened hybrid": -6.14, "r²SCAN+rVV10": -6.01, "rev-vdW-DF2": -6.05, "r²SCAN+rVV10 with spin–orbit coupling": -6.01}, "above_the_valence_band_eV": {"HSE06": 1.26, "screened hybrid": 1.88, "r²SCAN+rVV10": 1.1, "rev-vdW-DF2": 0.9, "r²SCAN+rVV10 with spin–orbit coupling": 1.1}, "below_the_conduction_band_eV": {"HSE06": 1.26, "screened hybrid": 1.7, "r²SCAN+rVV10": 0.85, "rev-vdW-DF2": 0.59, "r²SCAN+rVV10 with spin–orbit coupling": 0.86}, "notes_on_the_results": {"caution": ["At the charge 0 the same atoms were 0.7 eV lower as another defect, in HSE06, which isn't counted. In HSE06 the charge 0 is never the lowest (negative U)."]}}, {"transition": "(+1/-1)", "caution": "Some of these results are doubtful; see the notes after them.", "from_the_vacuum_eV": {"HSE06": -6.02, "screened hybrid": -6.13, "r²SCAN+rVV10": -6.06, "rev-vdW-DF2": -6.07, "r²SCAN+rVV10 with spin–orbit coupling": -6.06}, "above_the_valence_band_eV": {"HSE06": 1.42, "screened hybrid": 1.9, "r²SCAN+rVV10": 1.05, "rev-vdW-DF2": 0.88, "r²SCAN+rVV10 with spin–orbit coupling": 1.05}, "below_the_conduction_band_eV": {"HSE06": 1.11, "screened hybrid": 1.69, "r²SCAN+rVV10": 0.9, "rev-vdW-DF2": 0.61, "r²SCAN+rVV10 with spin–orbit coupling": 0.9}, "notes_on_the_results": {"caution": ["At the charge +1 the same atoms were 1.1 eV lower as another defect, in r²SCAN+rVV10's rough search, which isn't counted."]}}], "agreement_of_the_methods": "HSE06, r²SCAN+rVV10 and rev-vdW-DF2 agree on the sign of the formation energy from the elements, and span 0.27 eV, or 35% of the largest. HSE06, screened hybrid, r²SCAN+rVV10 and rev-vdW-DF2 agree on its charge at mid-gap, though a level lies close to there. From the vacuum, the 4 functionals' (+1/0) levels span 0.25 eV, or 10% of HSE06's gap. From the vacuum, the 4 functionals' (0/-1) levels span 0.17 eV, or 7% of HSE06's gap. From the vacuum, the 4 functionals' (+1/-1) levels span 0.11 eV, or 4% of HSE06's gap.", "states": [{"charge": 1, "method": "HSE06", "net_spin_μB": 0, "structure": "One F lies 1.53 Å beyond the sheet's outer plane of atoms, in line with a site of S along the normal, with 1 S at 1.59 Å.", "Bader_charges_e": ["F -0.66"], "one_electron_levels_in_the_gap_eV": {"HSE06": [], "r²SCAN+rVV10 with spin–orbit coupling": []}, "charge_correction_eV": 0.61, "nearest_atoms": ["F 0.00 0.00 2.97", "S -0.02 0.00 1.38", "Sn 1.96 1.14 -0.05", "Sn -0.02 -2.29 -0.06", "Sn -2.00 1.14 -0.05", "S 3.65 0.02 1.45", "S 1.84 3.17 1.45", "S 1.80 -3.19 1.45"], "next_states_found": [{"higher_by_eV": {"HSE06": 0.16}, "net_spin_μB": 0, "structure": "One F lies 0.60 Å beyond the sheet's outer plane of atoms, leaning from its nearest atom, with 1 S at 1.64 Å. Of the host's atoms, these have drawn apart: S–Sn from 2.56 to 3.70 Å."}]}, {"charge": 0, "method": "HSE06", "net_spin_μB": 1, "structure": "One F lies 0.35 Å beyond the sheet's outer plane of atoms, leaning from its nearest atom, with 1 Sn at 2.00 Å. Of the host's atoms, these have drawn apart: S–Sn from 2.56 to 3.72 Å. The sheet bends by 0.2 Å across the cell.", "largest_moments_μB": ["S 0.68", "F 0.14"], "Bader_charges_e": ["F -0.71"], "one_electron_levels_in_the_gap_eV": {"HSE06": ["0.32: up, filled, 83% on S, 10% on F, 7% on Sn", "2.38: down, empty, 72% on S, 21% on Sn, 8% on F"], "r²SCAN+rVV10 with spin–orbit coupling": ["0.41: filled", "1.75: empty"]}, "nearest_atoms": ["F 0.00 0.00 2.04", "Sn 0.95 0.55 0.36", "S -1.92 -1.10 2.06", "S 2.81 -0.59 1.66", "S 0.89 2.74 1.66", "S 0.65 -1.58 -0.99", "S -1.05 1.36 -0.98", "Sn -1.18 -2.80 0.31", "Sn -3.02 0.38 0.32", "S 0.72 -3.83 1.69", "S -2.96 2.54 1.70"], "next_states_found": [{"higher_by_eV": {"HSE06": 0.15}, "net_spin_μB": 1, "structure": "One F lies 1.36 Å beyond the sheet's outer plane of atoms, leaning from its nearest atom, with 1 S at 1.71 Å."}, {"higher_by_eV": {"HSE06": 0.27}, "net_spin_μB": 1, "structure": "One Sn lies 1.97 Å along the normal from a site of Sn, with 1 F at 1.91 Å and 3 S at 2.39 and 2.41 (×2) Å. From it, that site's other neighbours are 3 S at 3.94 (×2) and 4.01 Å. One F lies 2.43 Å beyond the sheet's outer plane of atoms, in line with a site of Sn along the normal, with 1 Sn at 1.91 Å."}]}, {"charge": -1, "method": "HSE06", "net_spin_μB": 0, "structure": "One Sn lies 1.91 Å along the normal from a site of Sn, with 1 F at 1.93 Å and 3 S at 2.40 Å. From it, that site's other neighbours are 3 S at 3.93 Å. One F lies 2.38 Å beyond the sheet's outer plane of atoms, in line with a site of Sn along the normal, with 1 Sn at 1.93 Å.", "Bader_charges_e": ["Sn +1.87", "F -0.74"], "one_electron_levels_in_the_gap_eV": {"HSE06": ["0.41 (×2): filled, 94% on S, 6% on Sn"], "r²SCAN+rVV10 with spin–orbit coupling": ["0.04 (×2): filled", "0.53 (×4): filled"]}, "charge_correction_eV": 0.67, "nearest_atoms": ["Sn 0.00 0.00 1.97", "F 0.00 0.00 3.90", "S 2.07 -1.19 1.71", "S -2.07 -1.19 1.71", "S 0.00 2.39 1.71", "S 0.00 -2.11 -1.34", "S -1.83 1.06 -1.34", "S 1.83 1.06 -1.35", "Sn -1.87 3.11 -0.04", "Sn 1.87 3.11 -0.04", "Sn -1.76 -3.17 -0.04", "Sn -3.63 0.07 -0.04", "Sn 1.76 -3.17 -0.03", "Sn 3.63 0.07 -0.04"]}], "lowest_neutral_shapes_of_the_search": [{"method": "r²SCAN+rVV10, roughly, in the small cell", "above_the_lowest_eV": 0.0, "net_spin_μB": 1, "structure": "One F lies 0.33 Å beyond the sheet's outer plane of atoms, leaning from its nearest atom, with 1 Sn at 2.01 Å. Of the host's atoms, these have drawn apart: S–Sn from 2.57 to 3.72 Å."}, {"method": "r²SCAN+rVV10, roughly, in the small cell", "above_the_lowest_eV": 0.08, "net_spin_μB": 1, "structure": "One F lies 1.37 Å beyond the sheet's outer plane of atoms, leaning from its nearest atom, with 1 S at 1.75 Å."}, {"method": "r²SCAN+rVV10, roughly, in the small cell", "above_the_lowest_eV": 0.19, "net_spin_μB": 1, "structure": "One Sn lies 1.95 Å along the normal from a site of Sn, with 1 F at 1.92 Å and 3 S at 2.41 Å. From it, that site's other neighbours are 3 S at 3.92 (×2) and 3.93 Å. One F lies 2.41 Å beyond the sheet's outer plane of atoms, in line with a site of Sn along the normal, with 1 Sn at 1.92 Å."}], "the_same_neutral_atoms_as_another_defect": {"lower_by_eV": {"HSE06": 0.73, "r²SCAN+rVV10": 0.69}, "method": "HSE06", "net_spin_μB": 1, "structure": "One S lies 0.81 Å beyond the sheet's outer plane of atoms, with 1 S at 2.01 Å and 1 Sn at 2.48 Å. One F lies 0.43 Å inwards and 0.61 Å sideways from a site of S, with 2 Sn at 2.13 and 2.25 Å. From it, that site's other neighbours are 1 Sn at 2.89 Å. Of the host's atoms, these have drawn apart: S–Sn from 2.56 to 3.45 Å. The sheet bends by 0.2 Å across the cell."}, "run_times": ["r²SCAN+rVV10 single point in our DFT code (36 atoms): 12 s on 4 vCPUs (AMD EPYC).", "r²SCAN+rVV10 rough relaxations of the search, up to eight in turn, in our DFT code, 17 runs (37 atoms): 98 to 3,909 s each on 4 vCPUs (AMD EPYC, Intel Xeon).", "relaxations with a learned potential, and not DFT (37 atoms): 10 s on one shared H100.", "relaxations with the learned potential PET-MAD, and not DFT (37 atoms): 97 s on 16 vCPUs (AMD EPYC).", "r²SCAN+rVV10 single point in our DFT code, 5 runs (108 to 109 atoms): 35 to 139 s each on 16 vCPUs (AMD EPYC, Intel Xeon).", "r²SCAN+rVV10 relaxation in our DFT code, 11 runs (109 atoms): 122 to 807 s each on 16 vCPUs (AMD EPYC, Intel Xeon).", "HSE06 single point in our DFT code (108 atoms): 15 s on one H200.", "HSE06 relaxation in our DFT code, 10 runs (109 atoms): 12 to 36 s each on one H200.", "r²SCAN+rVV10 search for a lower electronic state in our DFT code, 4 runs (109 atoms): 144 to 270 s each on 16 vCPUs (AMD EPYC).", "HSE06 search for a lower electronic state in our DFT code, 4 runs (109 atoms): 36 to 40 s each on one H200.", "screened hybrid single point in our DFT code (108 atoms): 28 s on one H200.", "screened hybrid single point with a search for a lower electronic state in our DFT code, 3 runs (109 atoms): 42 to 94 s each on one H200.", "rev-vdW-DF2 single point in our DFT code (108 atoms): 37 s on 16 vCPUs (AMD EPYC).", "rev-vdW-DF2 relaxation with a search for a lower electronic state in our DFT code, 3 runs (109 atoms): 89 to 274 s each on 16 vCPUs (AMD EPYC).", "r²SCAN+rVV10 spin–orbit single point in our DFT code (108 atoms): 14 s on one H200.", "r²SCAN+rVV10 spin–orbit single point with a search for a lower electronic state in our DFT code, 3 runs (109 atoms): 12 to 26 s each on one H200."]}